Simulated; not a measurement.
{"formula": "Ag2AlBS4", "space_group": "I-4", "property": "point defect", "of": {"defect": "Sr on Ag's site", "site": ["Ag", "2c", 0, 0.5, 0.25]}, "method": {"name": "HSE06 supercell at one k-point, with the atoms held where r²SCAN left them after a search in PBEsol, and corrected for its size", "program": "VASP 6.6.1, with our DFT code for the band gap and the permittivities, and pydefect 0.10.1 for the correction"}, "notes": ["This Sr has its usual valence at a charge of +1, so at −1 the last electrons may be trapped on the host's atoms beside it. Only the nearest neighbours are listed, so longer bonds may be left out.", "The remaining notes are on the crystal's structure and ground state.", "r²SCAN puts Cu's and Ag's filled d levels too high, so such a compound's gap is typically 0.6 to 1.1 eV too narrow, and can close."], "caution": "Some of these results are doubtful; see the notes after them.", "values": {"host_band_gap_eV": 3.23, "stable_charges": [1, -1], "transition_levels": [{"charges": "+1/-1", "above_valence_band_eV": 2.97, "below_conduction_band_eV": 0.25}]}, "structure": {"cell": {"a": 5.59, "c": 9.546}, "sites": [["Ag", "2a", 0, 0, 0], ["Ag", "2c", 0, 0.5, 0.25], ["Al", "2b", 0, 0, 0.5], ["B", "2d", 0, 0.5, 0.75], ["S", "8g", 0.1821, 0.2784, 0.6353]], "relaxed_in": "r²SCAN", "starting_structure": "a calculated one from the Alexandria database"}, "ground_state": {"method": "r²SCAN", "program": "our DFT code", "energy_above_hull_meV_per_atom": 28, "magnetic_order": "none"}, "notes_on_the_results": {"notes": ["Charges from +1 to −1 were calculated, in a supercell of 48 atoms whose images lie 10.0 Å apart. There, at one mean-value k-point, away from Γ, VASP relaxed 13 defect structures with PBEsol, and then, with r²SCAN, the best at each charge that the defect held. A relaxation stops, often at its first step in the second functional, once it is predicted to gain under 4 meV more in the first or 8 meV in the second, and that gain is counted. One that runs out of steps may have up to 50 meV left. The size correction (after Kumagai and Oba) uses a static permittivity of 8.0 to 8.7 by axis. Of two sites it is on the one that is lowest at a charge of +1, by 0.56 eV in PBEsol. Its other charges were started only there, and on another site its levels may differ.", "VASP then ran HSE06 on three of the defect's structures and on the perfect cell, with the atoms held. Those are the states that were stable in r²SCAN or might become so, and the hybrid hasn't tested any other charge. The valence-band top is the perfect cell's highest level, moved by r²SCAN's step from its k-point to the true top, and the gap of 3.2 eV is HSE06's by our DFT code.", "As the Fermi level rises through the gap, the defect's charge goes from +1 to −1. (+1/−1) lies 2.97 eV above the valence-band top and 0.25 eV below the conduction-band bottom. It takes more than one electron at once (negative U), and there the charge 0 lies 0.16 eV higher.", "Counting from the valence-band top, the study from r²SCAN's energies, in the same gap, has (+1/−1) at 2.93 eV.", "At a charge of +1, it has 4 S at 2.80 to 2.84 Å, where Ag had 4 S at 2.60 Å. At a charge of −1, it has 5 S at 2.78 to 3.28 Å, where Ag had 4 S at 2.60 Å, and lies 0.5 Å off the site, and one Al atom has moved 1.0 Å away from the defect's site.", "At a charge of −1 at least one starting structure didn't settle, or rearranged the whole cell, and is left out.", "HSE06 often makes so wide a gap too narrow, by a few tenths of an eV or, in the widest, by over 2 eV, so levels may lie further from one edge or both than is given, and one just inside the true gap may be missed."], "on_the_method": {"known_error": "Twenty donors' levels were 0.13 eV from measured ones on average, but the eight deeper than 0.1 eV were 0.3 off and the worst 1.2."}}, "run_times": {"this_property": ["Our DFT code, r²SCAN single point (8 atoms, 4×4×4 k-mesh): 12 s on 4 vCPUs (AMD EPYC 7R43).", "Our DFT code, HSE06 single point with band energies (8 atoms, 4×4×4 k-mesh, bands at 1 k-point): 19 s on 16 vCPUs (Intel Xeon).", "Our DFT code, r²SCAN single point with band energies (8 atoms, 128 k-points, bands at 4 k-points): 8 s on 4 vCPUs (Intel Xeon Platinum 8488C).", "Our DFT code, r²SCAN DFPT Γ-point phonons, permittivity and Born charges with their ground state (8 atoms, 5×5×5 k-mesh, further k-points of its own for the field's response): 19 s on 16 vCPUs (AMD EPYC).", "pydefect, finite-size charge corrections, 14 runs: 2 to 3 s each on 4 vCPUs, summing to 30 s.", "Its runs, timed or not, include those on the perfect crystal, and the semilocal search for the defect's structures."]}}